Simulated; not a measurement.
{"formula": "Pt", "space_group": "P6_3/mmc", "property": "band gap", "method": {"name": "HSE06, without phonons or spin–orbit coupling", "program": "dft", "known_error": "In our tests HSE06 closed several narrow gaps, of up to 0.3 eV, and an optical one of 0.75 eV. A zero can also be false where the real crystal has a lower symmetry."}, "caution": "The crystal's structure or ground state is in some doubt; see the notes after the results.", "structure": {"cell": {"a": 2.759, "c": 9.31}, "sites": [["Pt", "2a", 0, 0, 0], ["Pt", "2c", "1/3", "2/3", 0.25]], "relaxed_in": "r²SCAN", "starting_structure": "a calculated one from the Alexandria database"}, "values": {"band_gap_eV": 0.0, "band_gap_with_spin_orbit_eV": null}, "measured": ["Measured on Pt (Fm-3m): band gap 0 eV (a metal, no gap).", "Measured on Pt (phase not stated): band gap 0 eV (a metal, no gap)."], "ground_state": {"method": "r²SCAN", "program": "dft", "energy_above_hull_meV_per_atom": 35, "band_gap_eV": 0.0, "band_gap_with_spin_orbit_eV": 0.0, "magnetic_order": "none"}, "notes_on_the_results": {"notes": ["HSE06 with spin–orbit coupling wasn't run, since so plain a metal would have no gap with it either.", "The remaining notes are on the crystal's structure and ground state.", "Another structure of this formula, a measured one (COD 4334349) in space group Fm-3m, lies 33 meV per atom below the crystal."]}, "run_times": {"this_property": ["HSE06 single point with band energies (4 atoms, 300 k-points, bands at 6 k-points): 44 s on 16 vCPUs (AMD EPYC)."]}}